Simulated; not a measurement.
{"formula": "La2RhPtGe4", "space_group": "Amm2", "property": "electric field gradients and quadrupole couplings", "method": {"name": "r²SCAN", "program": "dft", "known_error": "These runs use's own PAW data, which differ from the ground state's."}, "notes": ["The gradients are for atoms at rest. Vzz is the tensor's principal value of largest size. A coupling is the size of eQVzz/h, for the isotope's tabulated quadrupole moment Q (Stone, IAEA, INDC(NDS)-0833, 2021). A site's number counts its element's sites in the structure's order.", "Spin–orbit coupling is left out, which can move the gradients at and beside Pt. In our tests it moved some heavy elements' by next to nothing, and Bi's in Bi₂Se₃ by over half.", "We haven't compared a gradient at Pt with measurement, so the known error doesn't cover it."], "structure": {"cell": {"a": 4.406, "b": 4.402, "c": 17.255}, "sites": [["La", "2a", 0, 0, 0], ["La", "2b", 0.5, 0, 0.2174], ["Rh", "2a", 0, 0, 0.7905], ["Pt", "2b", 0.5, 0, 0.43], ["Ge", "2a", 0, 0, 0.3576], ["Ge", "2a", 0, 0, 0.6497], ["Ge", "2b", 0.5, 0, 0.5726], ["Ge", "2b", 0.5, 0, 0.8565]], "relaxed_in": "r²SCAN", "starting_structure": "a calculated one from the Open Quantum Materials Database"}, "values": {"sites": {"La1": {"Vzz_1e21_V_per_m2": 2.67, "asymmetry": 0.0, "isotope": "139La", "quadrupole_coupling_size_MHz": 13.3, "highest_NQR_line_MHz": 2.85}, "La2": {"Vzz_1e21_V_per_m2": 3.94, "asymmetry": 0.07, "isotope": "139La", "quadrupole_coupling_size_MHz": 19.6, "highest_NQR_line_MHz": 4.21}, "Rh": {"Vzz_1e21_V_per_m2": -2.85, "asymmetry": 0.54}, "Pt": {"Vzz_1e21_V_per_m2": -6.74, "asymmetry": 0.75, "Vzz_axis": "along c (towards a neighbouring Ge)"}, "Ge1": {"Vzz_1e21_V_per_m2": -7.09, "asymmetry": 0.78, "isotope": "73Ge", "quadrupole_coupling_size_MHz": 33.6, "highest_NQR_line_MHz": 5.31}, "Ge2": {"Vzz_1e21_V_per_m2": 10.3, "asymmetry": 0.27, "isotope": "73Ge", "quadrupole_coupling_size_MHz": 48.7, "highest_NQR_line_MHz": 8.06}, "Ge3": {"Vzz_1e21_V_per_m2": 9.88, "asymmetry": 0.03, "isotope": "73Ge", "quadrupole_coupling_size_MHz": 46.8, "highest_NQR_line_MHz": 7.8}, "Ge4": {"Vzz_1e21_V_per_m2": 7.71, "asymmetry": 0.75, "isotope": "73Ge", "quadrupole_coupling_size_MHz": 36.6, "highest_NQR_line_MHz": 5.8}}}, "ground_state": {"method": "r²SCAN", "program": "dft", "energy_above_hull_meV_per_atom": 0, "magnetic_order": "none"}, "notes_on_the_results": {"notes": ["By Löwdin's projections in the DFT code, Pt's d orbitals hold 8.92 electrons, and dxy + dx²−y² − (dxz + dyz)/2 − dz² is −0.06, with z along the axis of Vzz. These counts move charge from anions to cations, so they compare only between sites with like neighbours, and to about 0.03 electron. A positive imbalance makes Vzz more positive, but uneven p orbitals, which aren't counted, often outweigh it.", "The gradient at Pt is what is left of large parts that cancel.", "At La1, La2, Rh, Ge1, Ge2, Ge3 and Ge4, a coarser mesh of k-points may change the gradient by up to a quarter, or by 0.04 × 10²¹ V/m² where it is small."]}, "run_times": {"this_property": ["r²SCAN single point with electric field gradients (8 atoms, 2,560 k-points): 3.0 min on 4 vCPUs (Intel Xeon).", "r²SCAN single point with electric field gradients on a coarser k-mesh as a check (8 atoms, 1,188 k-points): 3.3 min on 4 vCPUs (Intel Xeon).", "r²SCAN single point (8 atoms, 540 k-points): 63 s on 4 vCPUs (AMD EPYC).", "Together these used 29 vCPU-minutes."]}}